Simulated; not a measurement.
{"formula": "Fr2TlCoF6", "space_group": "Immm", "property": "magnetic ground state among collinear orders", "method": {"name": "r²SCAN+U (U = 2.3 eV on Co)", "program": "dft", "known_error": "On oxides and halides with a U in our tests, it told rightly whether a magnet has a net moment or is an antiferromagnet in 158 of 184, missed measured ordered moments by 0.3 μB on average, and gave an order to 10 of 11 that really have none."}, "notes": ["The moments are spins alone, and a site's is that within a sphere whose radius is about 0.4 of its atom's shortest bond.", "A label such as F2 counts that element's sites, in the structure's order.", "The values with spin–orbit coupling rest on a further run, with no atom moved and the spins started along c. All the others leave it out.", "Nearly all the compounds of Fr from which the hull is built are copies of like elements' compounds, so a missing competing phase is likelier than usual.", "In our tests on five chlorides and bromides, the gap in r²SCAN with a U was up to 1.5 eV too narrow. We have tested no fluoride, whose gap may be several eV too narrow.", "With a U, an order of the d orbitals can distort a crystal far more than it really does."], "caution": "Some of these results are doubtful; see the notes after them.", "structure": {"cell": {"a": 6.512, "b": 6.545, "c": 9.281}, "sites": [["Fr", "4i", 0, 0, 0.2508], ["Tl", "2b", 0, 0.5, 0.5], ["Co", "2d", 0.5, 0, 0.5], ["F", "4j", 0.5, 0, 0.2891], ["F", "8n", 0.2051, 0.2894, 0]], "relaxed_in": "r²SCAN+U (U = 2.3 eV on Co)", "starting_structure": "a guess, made by putting other elements into another crystal's structure, with its cell estimated from like compounds, by learned potentials and a fit to DFT's volumes"}, "values": {"magnetic_order": "antiferromagnetic", "kind_of_order_is_decided_in_this_method": true, "net_moment_μB_per_formula_unit": 0.0, "site_moments_μB": {"Co": [3.14, -3.14], "F2": [0.11, -0.11], "F1": [0.09, -0.09]}, "with_spin_orbit": {"sizes_of_spin_moments_μB": {"Co": 3.13}}, "without_it_on_the_same_k_points": {"sizes_of_spin_moments_μB": {"Co": 3.14}}, "list_of_orders": [{"order": "the ground state's order (spins opposed in all of the Co–Co pairs at 6.51 Å and 2/5 at 6.55 Å)", "energy_meV_per_magnetic_atom": -6.8}, {"order": "spins opposed in none of the Co–Co pairs at 6.51 Å and 3/5 at 6.55 Å", "energy_meV_per_magnetic_atom": -6.7}, {"order": "spins opposed in all of the Co–Co pairs at 6.51 Å and 3/5 at 6.55 Å", "energy_meV_per_magnetic_atom": -2.9}, {"order": "spins opposed in none of the Co–Co pairs at 6.51 Å and 4/5 at 6.55 Å", "energy_meV_per_magnetic_atom": -2.4}, {"order": "parallel spins", "energy_meV_per_magnetic_atom": 0}]}, "ground_state": {"method": "r²SCAN+U", "program": "dft", "energy_above_hull_meV_per_atom": 17}, "notes_on_the_results": {"notes": ["By their coarse meshes of k-points, the list's energies can be several meV off.", "The crystal's structure is within 0.1 Å of space group Fm-3m.", "The crystal's relaxation began in space group Fm-3m with 10 atoms in the primitive cell, and didn't keep that symmetry.", "Spins are opposed in all of the Co–Co pairs at 6.51 Å and in 2/5 at 6.55 Å. The spins form alternating (1 0 −1) layers, 5.3 Å apart. In the usual cubic axes of the undistorted crystal, they are (111) layers. With its spins parallel, the net moment is 4.00 μB per formula unit, which counts the spin outside the spheres too.", "This is the lowest state found from six collinear starts. The list's distances and energies, per Co, are from rougher runs with fewer k-points, on the structure relaxed from parallel spins. With the two compared states relaxed and with the full k-points, this state lies 6.8 meV per Co below parallel spins. The list leaves out the state without moments, which lies at +409.", "The electrons with a U may settle in several states, and this is the lowest that a search found in this cell. The orbitals with a U have less symmetry than the starting structure, and the atoms were free to follow. A run that starts from free atoms' orbitals, with high parallel spins, ends instead in a metal. Before DFT's relaxation, which may have begun from a structure that a learned potential had relaxed, that lies 98 meV per atom above the lowest state that a search of the orbitals finds."]}}